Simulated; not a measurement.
{"formula": "Zr2ON2", "space_group": "Cc", "property": "orbital make-up of the electronic states", "method": {"name": "r²SCAN, with Löwdin's projections of the states", "program": "our DFT code", "known_error": "In our tests on 61 crystals, our DFT code and VASP agreed within 0.05 eV on a centre and 1 point on a share nine times in ten, but another choice of orbitals often changes a share by 10 to 60% of itself, and typically moves a centre by 0.1 eV, or by 0.3 for an early metal's d and 0.7 for a metal's p."}, "notes": ["Our DFT code projects the states on free atoms' orbitals, made orthogonal by Löwdin's method, and our own script averages over energy, so counts and shares are approximate.", "A shell's centre is the mean energy of the middle 80% of its filled states, over all its element's atoms, and its marks are the means around their 10% and 90% points. Its count includes its share of the bonds, so a formally empty shell has one too.", "What a shell has below the lowest energy that is counted, as in the 2s bands of N, O and F, is left out, so its count can be short.", "Energies are from the valence-band top, and states are counted down to −12 eV. A shell may have gaps between its marks, so its centre is a mean and needn't be a level. Weight in a distant band can pull a mark far out, and the centre too.", "The shares of the highest filled and the lowest empty state are means over any states that are degenerate with them. Those within 0.3 eV can differ, since a flatter band nearby can outweigh that state.", "The rest of the states lies in shells that aren't named, such as most elements' outer s, or in no orbital, as between the atoms. Most metals' empty p shells aren't projected on, so their neighbours' counts and shares take in part of that weight.", "The remaining notes are on the crystal's structure and ground state.", "The gap in r²SCAN is typically 20 to 30% too narrow, by our tests."], "values": {"filled_shells": {"Zr 4d": {"electrons_per_atom": 1.9, "centre_eV": -3.01, "lower_mark_eV": -4.7, "upper_mark_eV": -1.0}, "O 2p": {"electrons_per_atom": 4.9, "centre_eV": -3.65, "lower_mark_eV": -4.9, "upper_mark_eV": -1.5}, "N 2p": {"electrons_per_atom": 4.2, "centre_eV": -1.9, "lower_mark_eV": -3.7, "upper_mark_eV": -0.3}}, "shares_within_0.3_eV_of_the_valence_band_top_percent": {"N 2p": 83, "Zr 4d": 9, "O 2p": 3, "the rest": 4}, "shares_within_0.3_eV_of_the_conduction_band_bottom_percent": {"Zr 4d": 89, "N 2p": 6, "O 2p": 1, "the rest": 3}, "shares_of_the_highest_filled_state_percent": {"N 2p": 87, "Zr 4d": 7, "O 2p": 2, "the rest": 4}, "shares_of_the_lowest_empty_state_percent": {"Zr 4d": 92, "N 2p": 4, "O 2p": 1, "the rest": 3}}, "structure": {"cell": {"a": 9.452, "b": 5.573, "c": 5.867, "beta": 123.4}, "sites": [["Zr", "4a", 0, 0.2325, 0], ["Zr", "4a", 0.2101, 0.2613, 0.6497], ["O", "4a", 0.4452, 0.0958, 0.8382], ["N", "4a", 0.0924, 0.047, 0.8098], ["N", "4a", 0.2431, 0.3999, 0.3275]], "relaxed_in": "r²SCAN", "starting_structure": "a calculated one from the Materials Project"}, "ground_state": {"method": "r²SCAN", "program": "our DFT code", "energy_above_hull_meV_per_atom": 84, "magnetic_order": "none"}, "notes_on_the_results": {"notes": ["The remaining notes are on the crystal's structure and ground state.", "The crystal lies 84 meV per atom above another structure of this formula, one from the Materials Project in space group P1."]}, "run_times": {"this_property": ["Our DFT code, r²SCAN single point with density of states (10 atoms, 6×6×6 k-mesh, 14×14×14 k-mesh for the density of states): 61 s on 16 vCPUs (Intel Xeon)."]}}